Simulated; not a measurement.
{"formula": "Sc8Ni2Zn", "space_group": "C2/m", "property": "magnetic moments under pressure", "method": {"name": "r²SCAN, from cells of slightly less and more volume with the shape and atoms relaxed, at 0 K", "program": "dft", "known_error": "In our tests of r²SCAN on three strongly magnetic metals, the net moment's fall with pressure was within 12% of the measured one in two of them, but three times too small in YFe₂, and in 29 crystals whose d ln m/d ln V was 1 or more, another meta-GGA found no magnetic order in half, and typically differed by a factor of two in the rest."}, "notes": ["The remaining notes are on the crystal's structure and ground state.", "r²SCAN can give a metal moments that are too large, or that the real one lacks, and can choose the wrong order."], "structure": {"cell": {"a": 16.4, "b": 3.313, "c": 8.579, "beta": 100.75}, "sites": [["Sc", "4i", 0.159, 0, 0.5078], ["Sc", "4i", 0.1769, 0, 0.8879], ["Sc", "4i", 0.3652, 0, 0.8217], ["Sc", "4i", 0.4729, 0, 0.3092], ["Ni", "4i", 0.258, 0, 0.2769], ["Zn", "2a", 0, 0, 0]], "relaxed_in": "r²SCAN", "starting_structure": "a calculated one from the Alexandria database"}, "values": {"log_moment_slope_with_log_volume": 0.92, "hydrostatic_bulk_modulus_GPa": 65.3}, "ground_state": {"method": "r²SCAN", "program": "dft", "energy_above_hull_meV_per_atom": 87, "magnetic_order": "antiferromagnetic"}, "notes_on_the_results": {"notes": ["With 2% less and more volume (steps of 0.02 in ln V), and the shape and atoms relaxed, in the same magnetic order, the pressure changes by +1.35 and −1.26 GPa, which is a bulk modulus of 65.3 GPa. Each 1% of volume changes a by 0.35%, b by 0.27% and c by 0.38%, and the angles too.", "The integral of the spin density's size, which is 0.30 μB per atom, changes by −1.90% when squeezed and by +1.76% when stretched, so d ln m/d ln V is 0.92."]}, "run_times": {"this_property": ["r²SCAN relaxation in a fixed cell, 9 runs (22 atoms, 225 k-points, spin-polarised): from 96 s (1 step) to 9.6 min (5 steps) on 16 vCPUs, summing to 34 min."]}}